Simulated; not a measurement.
{"formula": "NaHgAuSe2", "space_group": "Pccm", "property": "effective masses", "method": {"name": "r²SCAN+rVV10 without spin–orbit coupling or phonons, as the bare bands' conductivity masses, averaged over each edge's carriers at 300 K", "program": "The DFT code and BoltzTraP2 26.3.1", "known_error": "In our tests against HSE06 with spin–orbit coupling, r²SCAN's mean masses were 8% off for the electrons of 12 semiconductors and 13% off for the holes of nine, which were mostly too light."}, "notes": ["A carrier's mass is the harmonic mean over directions.", "The distance to the next band is the least at one k-point, among the states within 0.1 eV of the edge.", "Spin–orbit coupling on its heavy atoms can change the masses markedly.", "Coordinates of k are in the reciprocal axes of the conventional cell.", "The remaining notes are on the crystal's structure and ground state.", "The gap in r²SCAN+rVV10 is typically 20 to 30% too narrow, by our tests."], "values": {"electron_mass_mₑ": 0.36, "electron_masses_by_direction_mₑ": {"along b": 0.27, "along c": 0.29, "along a": 0.87}, "electron_density_of_states_mass_mₑ": 0.39, "effective_density_of_conduction_states_at_300_K_per_cm3": 6.1e+18, "conduction_bottom_at": "Γ", "distance_to_the_next_conduction_band_eV": 0.23, "hole_mass_mₑ": 0.78, "hole_masses_by_direction_mₑ": {"along b": 0.35, "along a": 1.0, "along c": 20}, "hole_density_of_states_mass_mₑ": 1.8, "effective_density_of_valence_states_at_300_K_per_cm3": 6.1e+19, "valence_top_at": "zone-boundary point k = (0.5, 0.5, 0)", "distance_to_the_next_valence_band_eV": 0.0}, "structure": {"cell": {"a": 5.133, "b": 6.685, "c": 7.413}, "sites": [["Na", "2e", 0, 0, 0.25], ["Hg", "2h", 0.5, 0.5, 0.25], ["Au", "2d", 0.5, 0, 0], ["Se", "4q", 0.2223, 0.2948, 0]], "relaxed_in": "r²SCAN+rVV10", "starting_structure": "a calculated one from the Alexandria database"}, "ground_state": {"method": "r²SCAN+rVV10", "program": "dft", "energy_above_hull_meV_per_atom": 44, "magnetic_order": "none"}, "notes_on_the_results": {"notes": ["The remaining notes are on the crystal's structure and ground state.", "The crystal's relaxation began in space group P2/c with 10 atoms in the primitive cell, and ended within 0.03 Å of the higher symmetry of space group Pccm."]}, "run_times": {"this_property": ["r²SCAN+rVV10 single point with band energies, 6 runs (10 atoms, 40 k-points): from 13 s to 28 s (both of those: bands at 320 k-points) on 16 vCPUs (Intel Xeon), summing to 2.1 min.", "BoltzTraP2, band interpolation and Boltzmann transport (10 atoms, 5 bands, 723 irreducible k-points): 23 s on 4 vCPUs (Intel Xeon).", "Together these used 36 vCPU-minutes."]}}